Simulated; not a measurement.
{"formula": "C10H17N3O5S", "space_group": "P2_1", "property": "spin–orbit splittings at the band edges", "method": {"name": "r²SCAN with spin–orbit coupling", "program": "dft", "known_error": "In our tests on 11 semiconductors with no atom heavier than tellurium, r²SCAN's split-off energies were typically 5% under the measured ones (in Carrier and Wei, arXiv:cond-mat/0403409), while its gaps are usually too narrow, and its spin splittings have had only one test against measurement (Sakano et al., arXiv:1205.3005)."}, "notes": ["The bands, and so the gap, were made self-consistent with spin–orbit coupling, with no atom moved.", "Coordinates of k are in the reciprocal axes of the conventional cell.", "The remaining notes are on the crystal's structure and ground state.", "In a crystal of molecules, the gap in r²SCAN+rVV10 was typically 35 to 45% narrower than by G₀W₀ in our tests."], "values": {"r²SCAN_gap_without_the_coupling_eV": 2.63, "r²SCAN_gap_with_the_coupling_eV": 2.63, "valence_top_at": "near k = (0.5, 0.42, −0.42)", "conduction_bottom_at": "zone-boundary point k = (0.5, 0, 0)", "valence_spin_splitting_meV": 0, "conduction_spin_splitting_meV": 0, "conduction_spin_splitting_coefficient_α_eV_Å": "under 0.05"}, "structure": {"cell": {"a": 4.599, "b": 10.158, "c": 13.464, "beta": 98.41}, "sites": [["C", "2a", 0.0191, 0, 0.4611], ["C", "2a", 0.0745, 0.4666, 0.6386], ["C", "2a", 0.0566, 0.0271, 0.2865], ["C", "2a", 0.0715, 0.8988, 0.8424], ["C", "2a", 0.1706, 0.68, 0.2967], ["C", "2a", 0.236, 0.0948, 0.4875], ["C", "2a", 0.2759, 0.5505, 0.2589], ["C", "2a", 0.2795, 0.1232, 0.3103], ["C", "2a", 0.3602, 0.1566, 0.4124], ["C", "2a", 0.4108, 0.1807, 0.231], ["H", "2a", -0.0147, 0.7179, 0.2445], ["H", "2a", 0.0293, 0.92, 0.6926], ["H", "2a", 0.1045, 0.669, 0.3707], ["H", "2a", 0.2014, 0.4407, 0.8232], ["H", "2a", 0.2451, 0.3937, 0.6583], ["H", "2a", 0.2648, 0.3873, 0.4867], ["H", "2a", 0.3038, 0.1219, 0.5651], ["H", "2a", 0.3456, 0.7531, 0.302], ["H", "2a", 0.3136, 0.1013, 0.9762], ["H", "2a", 0.3289, 0.1481, 0.155], ["H", "2a", 0.3581, 0.563, 0.1877], ["H", "2a", 0.3684, 0.763, 0.9072], ["H", "2a", 0.3574, 0.7807, 0.6202], ["H", "2a", 0.354, 0.5926, 0.0294], ["H", "2a", 0.3326, 0.8997, 0.1396], ["H", "2a", 0.4547, 0.5096, 0.3125], ["H", "2a", 0.4794, 0.2872, 0.8974], ["O", "2a", -0.0193, 0.9978, 0.1891], ["O", "2a", 0.0957, 0.4421, 0.4626], ["O", "2a", 0.4424, 0.7537, 0.5601], ["O", "2a", 0.4798, 0.355, 0.8452], ["O", "2a", 0.4911, 0.1557, 0.9808], ["N", "2a", 0.0422, 0.4534, 0.2443], ["N", "2a", 0.2807, 0.8065, 0.8407], ["N", "2a", 0.3791, 0.7672, 0.7544], ["S", "2a", 0.025, 0.4354, 0.0428]], "relaxed_in": "r²SCAN+rVV10", "starting_structure": "a measured one from the Crystallography Open Database"}, "ground_state": {"method": "r²SCAN+rVV10", "program": "dft", "energy_above_hull_meV_per_atom": 177, "magnetic_order": "none"}, "notes_on_the_results": {"notes": ["Without the coupling, neither edge is a threefold level that lies clear of the other bands, so no split-off energy is given.", "Spins at the valence edge: the band's two branches lie within 1 meV of each other. At the zone-boundary point k = (0.5, 0.5, −0.5) the level is fourfold, or nearly, so no one linear coefficient describes it.", "Spins at the conduction edge: the band's two branches lie within 1 meV of each other. Near the zone-boundary point k = (0.5, 0, 0) they have no splitting that is linear in k, or one with a coefficient under 0.05 eV Å."]}, "run_times": {"this_property": ["r²SCAN single point, 2 runs (72 atoms): 14 s (20 k-points) and 63 s (72 k-points) on 16 vCPUs (Intel Xeon).", "r²SCAN single point with band energies, 2 runs (72 atoms, 20 k-points): 41 s (bands at 32 k-points) and 85 s (bands at 68 k-points) on 16 vCPUs (Intel Xeon).", "r²SCAN+SOC single point with band energies (72 atoms, 20 k-points, with a search for the band edges over many further k-points): 3.5 min on 16 vCPUs (Intel Xeon).", "Together these used 1.8 vCPU-hours."]}}